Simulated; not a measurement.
{"formula": "Ba3WO6", "space_group": "P2_1/c", "property": "electronic permittivity and Born charges", "method": {"name": "HSE06 perturbation theory, with the ions held, on the structure from r²SCAN", "program": "dft", "known_error": "In our tests of HSE06 on 19 crystals without moments, the electronic permittivity was typically 2% from the measured one, and at worst 35% too low."}, "notes": ["The indices and the reflectance, at normal incidence, hold well below the gap and above the vibrations, and the polarisability is by Clausius and Mossotti's relation. A single permittivity is a mean over directions, and the single index and the reflectance follow from the mean electronic permittivity. The principal indices are listed lowest first, and the birefringence is their spread.", "Tensors have x along a and y in the plane of a and b, and a Born tensor is that of the atom at its site's listed position, with a row for each direction of the field. An element's sites are numbered in the structure's order.", "The structure's stability wasn't tested in HSE06.", "The values leave out spin–orbit coupling.", "The remaining notes are on the crystal's structure and ground state.", "In a wide-gap oxide of Ti, V, Nb, Ta, Mo or W, the gap in r²SCAN is typically 0 to 15% below the measured edge of absorption, by our tests."], "caution": "Some of these results are doubtful; see the notes after them.", "structure": {"cell": {"a": 6.153, "b": 6.293, "c": 10.643, "beta": 124.6}, "sites": [["Ba", "2a", 0, 0, 0], ["Ba", "4e", 0.2588, 0.0385, 0.7479], ["W", "2d", 0.5, 0, 0.5], ["O", "4e", 0.2006, 0.0383, 0.2911], ["O", "4e", 0.2904, 0.6759, 0.0413], ["O", "4e", 0.3897, 0.2515, 0.0584]], "relaxed_in": "r²SCAN", "starting_structure": "a calculated one from the Alexandria database"}, "values": {"electronic_permittivity": 3.96, "refractive_index": 1.99, "principal_refractive_indices": [1.978, 1.993, 1.999], "birefringence": 0.021, "reflectance_below_the_gap": 0.11, "electronic_polarisability_Å3_per_formula_unit": 20.1, "electronic_permittivity_tensor": [[3.98, 0, -0.03], [0, 3.97, 0], [-0.03, 0, 3.92]], "born_charges_e": [{"site": "Ba1", "mean": 3.19, "tensor": [[3.16, -0.28, 0.35], [0.05, 3.26, 0.1], [-0.2, 0.18, 3.16]]}, {"site": "Ba2", "mean": 2.72, "tensor": [[2.81, -0.15, -0.12], [-0.17, 2.74, 0.05], [0.03, 0.15, 2.61]]}, {"site": "W", "mean": 7.54, "tensor": [[7.6, -0.18, -0.07], [-0.26, 7.45, -0.17], [-0.19, -0.04, 7.57]]}, {"site": "O1", "mean": -2.7, "tensor": [[-2.1, -0.05, -0.71], [-0.06, -1.75, 0.36], [-0.65, 0.3, -4.26]]}, {"site": "O2", "mean": -2.69, "tensor": [[-3.46, 1.29, 0.33], [1.21, -2.78, -0.17], [0.41, -0.19, -1.82]]}, {"site": "O3", "mean": -2.69, "tensor": [[-2.63, -1.18, 0.36], [-1.22, -3.56, 0.57], [0.4, 0.63, -1.9]]}]}, "ground_state": {"method": "r²SCAN", "program": "dft", "energy_above_hull_meV_per_atom": 27, "magnetic_order": "none"}, "notes_on_the_results": {"notes": ["Those differ slightly, which adds to the error of any difference between the runs, and can by itself fail a check.", "The field's k-mesh was a little too coarse. So HSE06's response is corrected by two thirds of the change that r²SCAN shows from that mesh to a converged one, since HSE06's electronic permittivity changed by about that share in our tests. Uncorrected, the mean electronic permittivity is 3.90.", "The remaining notes are on the crystal's structure and ground state.", "The crystal lies 27 meV per atom above another structure of this formula, one built by analogy with a form of Sr₃WO₆, in space group P1."]}, "run_times": {"this_property": ["HSE06 single point (20 atoms, 8 k-points): 15 s on 16 vCPUs (Intel Xeon).", "HSE06 DFPT permittivity and Born charges with their ground state (20 atoms, 8 k-points): 13 min on 16 vCPUs (Intel Xeon).", "r²SCAN DFPT permittivity and Born charges with their ground state (20 atoms, 8 k-points): 28 s on 16 vCPUs (AMD EPYC).", "r²SCAN DFPT permittivity and Born charges with their ground state (20 atoms, 36 k-points, further k-points of its own for the field's response): 16 s on 16 vCPUs (AMD EPYC).", "Together these used 3.6 vCPU-hours."]}}